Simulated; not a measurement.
{"material": "amorphous Si₁₁Te₈₉", "family": "selector and phase-change alloys", "design": {"base": "Te", "second": "Si", "second_percent": 11, "third": null, "third_percent": 0, "fourth": null, "fourth_percent": 0}, "nominal_atomic_percent": {"Si": 11.0, "Te": 89.0}, "method": "One cell of this glass, which learned potentials quenched from the melt and DFT then relaxed. One cell's values scatter about the glass's. The melts were cooled under a load, which was chosen to bring six trial glasses near their measured densities. So fast a quench leaves more disorder than a real glass has, and the composition may really crystallise or unmix. VASP then calculated the cells in r²SCAN+rVV10 at one k-point, without spin. A cell counts as relaxed if no force is over 0.15 eV/Å. A learned potential proposes how the ions follow a strain or a field, and directions in which it slides are pinned. That can leave one cell's modulus a fifth too high. The moduli are Voigt's averages, an upper bound. Neighbours are counted within 0.4 Å of the sum of their covalent radii but not across four-membered rings, and their means are over the atoms. The mean bond length averages each kind of bond's median. The formation energy is from the elements' crystals and molecules, whose runs had their own cutoff and k-meshes, with no correction. The electrons' responses are plain r²SCAN's. The spectrum is of independent electrons on a finer mesh, with the empty bands raised by HSE06's shift. Tauc's line is fitted where α is 100,000 to 400,000 per cm. The index is at 1550 nm, from that spectrum alone. The index leaves out the defects' absorption, below the Tauc gap or under 0.25 eV in r²SCAN. A nearly gapless cell's index can be a fifth from the others'.", "check_against_measurements": {"summary": "Against measurements on chalcogenide films and glasses, this method's mean error, and its root-mean-square error in a change, were: density 3% low and 4% (32 cases, and 1 with no value); Young's modulus 14% low and 20% (32 cases); index 7% high and 11% (18 cases); dielectric constant κ 4% high and 24% (8 cases, and 2 with no value); Tauc gap 22% low and 29% (27 cases). Over amorphous materials of all sorts, they were 1% high and 2% for 50 bond lengths, and 1% high and 13% for 53 coordination numbers. Between like materials the Tauc gap did no better than predicting no change. There were too few cases to judge dielectric constant κ. No formation energy or thermal conductivity was compared.", "properties": {"density": {"bar": "met", "least_change_taken_as_resolved": "10%"}, "Young's modulus": {"bar": "missed, with an error in a change of 20%, against a bar of 13% and 44% for predicting no change", "least_change_taken_as_resolved": "22%"}, "refractive index": {"bar": "missed, with an error in a change of 11%, against a bar of 3.5% and 22% for predicting no change", "least_change_taken_as_resolved": "13%"}, "mean bond length": {"bar": "missed, with an error in a change of 2.7% among films, against a bar of 2% and 22% for predicting no change", "least_change_taken_as_resolved": "4%"}, "mean coordination number": {"bar": "missed, with an error in a change of 13% (15% among films), against a bar of 10% and 69% for predicting no change", "least_change_taken_as_resolved": "17%"}}, "failed": {"Tauc gap, between like materials": "an error in a change of 29%, against a bar of 9% and 24% for predicting no change"}}, "atoms_in_the_cell": {"Si": 11, "Te": 89}, "density_g_per_cm3": 5.305, "youngs_modulus_gpa": 17.477, "mean_coordination": 2.44, "mean_bond_length_angstrom": 2.739, "formation_energy_ev_per_atom": 0.094, "bulk_modulus_gpa": 13.311, "shear_modulus_gpa": 6.821, "failures": [], "structure_from_the_learned_potential": {"cubic_cell_side_angstrom": 15.132, "positions_angstrom": {"Si": [[5.567, 2.914, 3.204], [7.564, 10.362, 6.855], [2.168, 12.286, 13.465], [1.052, 12.375, 5.97], [6.971, 10.489, 3.263], [5.471, 2.479, 9.455], [2.34, 0.899, 13.074], [13.991, 10.824, 8.96], [13.376, 2.402, 6.347], [9.306, 14.026, 13.69], [6.5, 12.375, 6.376]], "Te": [[2.481, 8.509, 9.49], [3.655, 0.559, 6.38], [1.544, 1.814, 4.33], [12.857, 4.455, 10.602], [7.351, 6.414, 1.854], [0.605, 7.964, 7.091], [13.23, 11.515, 2.621], [9.422, 1.297, 14.409], [2.674, 0.027, 10.746], [9.933, 14.734, 6.82], [7.75, 10.795, 13.097], [8.743, 13.659, 11.247], [9.317, 6.811, 13.473], [4.05, 11.915, 11.828], [0.214, 2.831, 1.942], [3.626, 6.324, 8.079], [9.164, 3.03, 10.298], [7.558, 2.817, 8.05], [3.428, 2.805, 7.99], [2.57, 7.749, 12.278], [9.818, 5.173, 0.51], [13.114, 8.549, 9.653], [5.148, 4.733, 4.838], [10.045, 12.959, 4.677], [10.053, 10.535, 7.062], [10.637, 7.997, 5.868], [13.25, 14.065, 7.692], [14.107, 7.958, 4.583], [12.764, 1.813, 2.274], [3.505, 6.43, 14.954], [12.287, 12.387, 10.014], [6.262, 6.709, 14.117], [8.863, 9.198, 10.541], [3.588, 11.522, 2.119], [14.058, 10.023, 13.793], [10.434, 0.529, 10.242], [7.362, 12.957, 14.884], [13.721, 5.949, 7.322], [11.467, 2.321, 12.696], [11.289, 3.81, 6.573], [0.29, 3.901, 6.092], [2.435, 5.474, 3.668], [11.239, 12.479, 14.376], [13.424, 1.612, 8.736], [1.154, 11.321, 9.844], [5.647, 1.003, 0.151], [9.639, 6.558, 9.908], [0.312, 9.823, 3.038], [11.172, 5.298, 4.18], [14.698, 5.544, 2.893], [5.403, 4.274, 11.236], [3.944, 2.704, 13.757], [9.62, 9.267, 0.049], [14.789, 13.545, 1.651], [6.524, 9.955, 9.149], [13.352, 14.261, 14.262], [6.959, 1.252, 4.49], [2.769, 10.514, 6.196], [6.561, 3.653, 1.001], [9.997, 14.675, 2.365], [6.031, 12.782, 3.912], [3.69, 1.414, 2.382], [8.706, 6.605, 7.287], [5.423, 0.244, 10.683], [8.242, 5.165, 4.318], [0.04, 1.906, 13.0], [9.402, 2.003, 3.474], [1.101, 14.458, 7.43], [5.802, 9.872, 1.15], [1.913, 10.415, 0.014], [5.012, 9.382, 12.707], [5.988, 6.311, 9.466], [6.504, 8.839, 5.133], [13.75, 7.742, 0.275], [1.328, 4.383, 12.588], [13.837, 11.292, 6.403], [4.405, 12.087, 7.819], [15.104, 12.726, 12.163], [11.554, 8.242, 1.949], [3.394, 7.668, 2.332], [2.574, 14.314, 14.891], [12.508, 4.243, 14.669], [1.744, 13.368, 3.777], [12.973, 6.266, 12.758], [7.289, 14.332, 7.702], [9.422, 10.699, 2.707], [11.925, 9.912, 11.836], [0.416, 4.831, 9.98], [13.142, 0.451, 4.764]]}}, "structure_relaxed_by_dft": {"cubic_cell_side_angstrom": 15.399, "positions_angstrom": {"Si": [[5.593, 2.893, 3.17], [7.795, 10.563, 7.009], [2.312, 12.372, 13.777], [1.204, 12.693, 6.091], [6.973, 10.71, 3.424], [5.342, 2.654, 9.503], [2.423, 0.767, 13.225], [14.35, 11.097, 9.084], [13.576, 2.44, 6.394], [9.7, 14.394, 13.954], [6.628, 12.559, 6.579]], "Te": [[1.544, 8.247, 9.962], [3.588, 0.706, 6.316], [1.545, 1.901, 4.194], [13.163, 4.744, 10.817], [7.553, 6.348, 1.842], [0.053, 8.178, 6.956], [13.517, 12.062, 2.933], [9.856, 1.407, 14.696], [2.989, 15.188, 10.954], [10.112, 14.829, 7.093], [8.137, 11.116, 13.617], [8.988, 14.041, 11.535], [9.673, 6.814, 13.858], [4.22, 11.94, 12.148], [0.114, 2.48, 1.726], [3.525, 7.378, 8.252], [9.026, 3.202, 10.426], [7.444, 3.061, 8.156], [3.27, 2.803, 8.093], [2.973, 7.696, 13.071], [10.156, 5.213, 0.712], [13.347, 8.842, 9.67], [5.13, 4.747, 4.775], [10.228, 13.28, 4.833], [10.287, 10.668, 7.12], [10.876, 8.091, 5.939], [13.652, 14.336, 7.946], [14.382, 7.956, 4.315], [12.784, 1.505, 2.38], [3.894, 6.36, 15.312], [12.686, 12.7, 10.16], [6.842, 6.762, 14.328], [9.131, 9.374, 10.807], [3.549, 11.695, 2.256], [14.37, 10.154, 13.981], [10.385, 0.734, 10.34], [7.758, 13.315, 15.241], [13.854, 5.915, 7.423], [11.692, 2.519, 12.77], [11.454, 3.765, 6.745], [0.055, 4.052, 5.83], [2.512, 5.32, 3.331], [11.565, 12.75, 14.593], [13.636, 1.69, 8.823], [1.341, 11.265, 10.013], [5.714, 0.994, 0.002], [9.807, 6.754, 10.073], [0.211, 10.15, 3.262], [11.277, 5.315, 4.402], [0.043, 5.242, 1.631], [4.903, 4.555, 11.124], [3.929, 2.652, 13.93], [9.323, 9.226, 0.496], [15.238, 13.757, 1.611], [6.851, 10.126, 9.367], [13.772, 14.41, 14.471], [6.903, 1.277, 4.611], [2.867, 10.798, 6.431], [6.757, 3.574, 1.005], [10.127, 15.114, 2.591], [6.044, 12.957, 4.133], [3.711, 1.422, 2.274], [8.983, 6.664, 7.429], [5.627, 0.497, 10.853], [8.35, 5.182, 4.512], [0.096, 1.748, 13.028], [9.368, 2.123, 3.777], [1.237, 14.763, 7.587], [5.869, 10.097, 1.29], [2.006, 10.557, 0.11], [5.247, 9.524, 13.12], [5.761, 6.758, 9.703], [6.778, 9.002, 5.292], [13.698, 8.0, 0.324], [1.226, 4.29, 12.885], [14.25, 11.621, 6.543], [4.552, 12.255, 8.062], [0.151, 12.751, 12.415], [11.7, 8.862, 2.065], [3.341, 7.721, 2.299], [2.583, 14.498, 15.133], [12.719, 4.18, 14.919], [1.884, 13.675, 3.872], [13.217, 6.304, 13.13], [7.407, 14.579, 7.827], [9.36, 11.146, 2.598], [12.269, 10.067, 11.992], [0.508, 4.913, 10.217], [13.406, 0.414, 4.864]]}}, "run_times": ["melt and quench on a learned NEP in LAMMPS, and an anneal on PET-MAD-S 1.6, 6 runs (100 atoms): 1,005 to 1,148 s each on 4 vCPUs (AMD EPYC).", "r²SCAN+rVV10 relaxation in VASP, 6 runs (100 atoms): 1,029 to 2,145 s each on 16 vCPUs (AMD EPYC, Intel Xeon).", "a step, with no result, 4 runs: 82 to 144 s each on 16 vCPUs (AMD EPYC, Intel Xeon).", "r²SCAN+rVV10 elastic constants in VASP, 6 runs (100 atoms): 1,068 to 2,485 s each on 16 vCPUs (AMD EPYC, Intel Xeon).", "HSE06 levels in VASP, 4 runs (100 atoms): 178 to 232 s each on 16 vCPUs (AMD EPYC, Intel Xeon).", "r²SCAN optical spectrum in VASP, 4 runs (100 atoms): 479 to 657 s each on 16 vCPUs (AMD EPYC, Intel Xeon)."]}